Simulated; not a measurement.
{"material": "NbH₂ on AlGaN₂(000-1)", "family": "contacts to nitride semiconductors", "design": {"semiconductor": "AlGaN2", "face": "(000-1)", "contact": "NbH2"}, "name": "NbH₂ on AlGaN₂(000-1)", "semiconductor": "AlGaN2", "semiconductor_face": "(000-1)", "contact": "NbH2", "contact_structure": "relaxed from COD 9009022", "contact_space_group": "Fm-3m", "spin": "none, so any magnetic order is left out", "terminating_element": null, "segregated_element": null, "method": "Periodic cells of alternating semiconductor and contact, each with two interfaces and its own orientation of the contact, which takes the strain. The learned potential PET-MAD chose each cell's endings and arrangement. Our DFT code then relaxed all but the semiconductor's middle in r²SCAN (PAW, 480 eV). A barrier joins r²SCAN's Fermi level to the bulk's HSE06 band edges through the electrostatic potential in that middle, with spin–orbit coupling in the valence edge. It is the named face's, and the interface energy is the mean of that face's and the opposite one's. The interface energy is against the bulk semiconductor and the strained contact, whose strain energy is the learned potential's, at the chemical potentials given, which are in the middle of any range that is left free, and against the pure element for any added atoms. That with no reservoir has each cell at the potentials that favour it least, of those that the two crystals allow with the difference between the two mixed elements held as given. A relaxation has settled once its forces are under 0.12 eV/Å and the next step promises under 0.03 eV, or once they are under 0.35 eV/Å and two steps have gained under 0.03 eV.", "check_against_measurements": {"summary": "This method failed its comparison with measurements on such contacts. Against published electron barriers of 13 contacts on GaN and AlN, it was 1.16 eV off (root mean square), though studies of n-type and p-type layers differ by more than that among themselves. Within one study, the difference between two contacts was 1.00 eV off, which is worse than the 0.42 eV of predicting none. AlGaN₂, BN, most compounds and interface energies are unchecked. That comparison came before the search was made to favour stoichiometric faces, and a rerun of most of its cases was still worse than predicting none. The calculated gaps of GaN and AlN are 3.15 and 5.61 eV, against a measured 3.43 (Liu et al., MRS Proceedings) and 6.02 (Physical Review B 82, 075208, 2010). So these values are this method's, and aren't known to be a real contact's.", "properties": {}}, "notes": ["across this face the ordered alloy is a stack of pure planes, and each face is tried with only three of its four endings, so which parent compound's layer the contact meets, and a surplus of up to a plane, needn't be a preference", "on this polar face the barrier is rough, as the potential's slope in the semiconductor's middle is followed in a straight line to the face", "every interface is clean and at 0 K; the search lets the outer 3 to 4 Å of each crystal mix, which for a reactive metal can take up most or all of the contact, as that may be only 11 Å thick", "the search is short and can miss the lowest arrangement, and the barriers have no image lowering or band bending", "the k-mesh is shifted to leave out the zone's centre, so states at a band's very edge aren't sampled; a negative barrier means that the Fermi level lies in the band, and its size is rough", "VASP supplied the band edges' small steps from the k-mesh to the true extrema, and the spin–orbit shift", "the two mixed elements' chemical potentials differ as the energies of formation of AlN and GaN do, or as nearly as the contact allows", "in choosing the cells, any more or less N than a stoichiometric face has was priced at whichever end of the semiconductor's range of chemical potentials favours it least", "AlGaN₂ is an ordered crystal, which stands for the alloy with equal parts", "the search could add or remove outer atoms, so the element that meets the contact needn't be the one that usually ends this face"], "caution": "Some of these results are doubtful; see the notes after them.", "electron_barrier_eV": 2.38, "hole_barrier_eV": 1.8, "hse06_band_gap_eV": 4.18, "interface_energy_J_per_m2": -0.32, "interface_energy_with_no_reservoir_J_per_m2": 0.47, "values_are": "means over the cells", "cells_without_a_result": 0, "barrier_standard_error_eV": 0.19, "barrier_standard_error_is": "from the 0.27 eV by which such a contact's cells usually scatter", "chemical_potentials_against_the_elements_eV": {"Al": -2.6, "Ga": -0.65, "N": -0.65, "Nb": -0.41, "H": -0.2}, "cells": [{"contact_face": "(111)", "contact_strains_percent": [-2.2, -2.2], "area_angstrom2": 25.7, "formula": "H27Al12Ga12N27Nb15", "electron_barrier_eV": 2.4, "hole_barrier_eV": 1.78, "interface_energy_J_per_m2": -0.35, "rough_electron_barrier_at_the_opposite_face_eV": 2.02, "k_mesh": [6, 6, 1], "largest_force_eV_per_angstrom": 0.095, "relaxation_settled": true, "thickest_mixed_layer_angstrom": 0.0, "contact_atoms": 42, "contact_atoms_over_3.6_angstrom_from_the_semiconductors": 24, "structure_from_the_learned_potential": {"lattice_angstrom": [[4.718, 2.724, 0.0], [-4.718, 2.724, 0.0], [-0.1, -1.815, 34.33]], "species": ["Nb", "Nb", "Nb", "H", "H", "H", "H", "H", "H", "Nb", "Nb", "Nb", "N", "N", "N", "Ga", "Ga", "Ga", "N", "N", "N", "Al", "Al", "Al", "N", "N", "N", "Ga", "Ga", "Ga", "N", "N", "N", "Al", "Al", "Al", "N", "N", "N", "Ga", "Ga", "Ga", "N", "N", "N", "Al", "Al", "Al", "N", "N", "N", "Ga", "Ga", "Ga", "N", "N", "N", "Al", "Al", "Al", "N", "N", "N", "H", "H", "H", "Nb", "Nb", "Nb", "H", "H", "H", "H", "H", "H", "Nb", "Nb", "Nb", "H", "H", "H", "H", "H", "H", "Nb", "Nb", "Nb", "H", "H", "H", "H", "H", "H"], "cartesian_positions_angstrom": [[-4.652, 2.734, -13.668], [-1.506, 2.734, -13.667], [1.639, 2.734, -13.666], [-1.511, 4.547, -12.914], [0.062, 1.823, -12.913], [-3.084, 1.823, -12.914], [0.006, -0.002, -11.76], [-1.567, 2.722, -11.76], [1.578, 2.722, -11.76], [3.146, 1.813, -10.929], [0.003, 1.815, -10.928], [1.576, 4.536, -10.929], [3.147, 3.63, -9.876], [-3.144, 3.63, -9.876], [0.001, 3.63, -9.876], [-1.571, 0.907, -7.914], [0.001, 3.631, -7.914], [1.574, 0.907, -7.914], [1.574, 2.723, -7.282], [-1.572, 2.723, -7.282], [0.001, -0.001, -7.282], [-1.572, 2.723, -5.374], [0.001, -0.001, -5.374], [1.574, 2.723, -5.375], [-3.145, 3.631, -4.818], [-1.572, 0.907, -4.818], [0.0, 3.63, -4.818], [-3.145, 3.632, -2.846], [-1.573, 0.908, -2.846], [0.0, 3.632, -2.846], [-1.573, 2.724, -2.178], [0.0, 0.0, -2.178], [1.573, 2.724, -2.178], [-1.573, 2.724, -0.286], [0.0, 0.0, -0.286], [1.573, 2.724, -0.286], [-3.145, 3.632, 0.286], [-1.573, 0.908, 0.286], [0.0, 3.632, 0.286], [-3.145, 3.632, 2.252], [-1.573, 0.908, 2.252], [0.0, 3.632, 2.252], [-1.573, 2.724, 2.919], [0.0, 0.0, 2.919], [1.573, 2.724, 2.919], [-1.571, 2.724, 4.81], [0.002, 0.0, 4.81], [1.574, 2.724, 4.81], [-3.145, 3.632, 5.39], [-1.572, 0.908, 5.39], [0.001, 3.632, 5.39], [0.001, 3.633, 7.348], [-3.144, 3.633, 7.348], [3.146, 3.633, 7.348], [-1.572, 2.725, 8.014], [1.573, 2.725, 8.014], [-4.718, 2.725, 8.014], [1.575, 2.724, 9.904], [0.003, 0.0, 9.904], [-1.57, 2.724, 9.904], [-1.57, 0.908, 10.472], [0.002, 3.632, 10.472], [-3.143, 3.632, 10.472], [3.149, 1.818, 12.089], [0.003, 1.818, 12.089], [-3.142, 1.818, 12.089], [0.003, 3.633, 12.633], [1.576, 0.909, 12.633], [-1.57, 0.909, 12.633], [-1.569, 2.724, 13.366], [0.004, 0.0, 13.366], [1.576, 2.724, 13.366], [1.569, 0.911, 14.678], [-0.004, 3.635, 14.678], [-1.576, 0.911, 14.678], [1.566, 2.728, 15.308], [-1.579, 2.728, 15.308], [-0.006, 0.004, 15.308], [-3.15, 1.818, 16.018], [3.141, 1.818, 16.018], [-0.005, 1.818, 16.018], [1.563, 2.728, 17.292], [-1.582, 2.728, 17.292], [-0.009, 0.004, 17.292], [-3.157, 1.822, 17.996], [3.134, 1.822, 17.996], [-0.012, 1.822, 17.996], [1.562, 0.912, 18.68], [-1.584, 0.912, 18.68], [-0.011, 3.636, 18.679], [-3.176, 1.826, 19.964], [3.115, 1.826, 19.964], [-0.03, 1.826, 19.964]]}, "structure_relaxed_in_r2scan": {"lattice_angstrom": [[4.718, 2.724, 0.0], [-4.718, 2.724, 0.0], [-0.03, -1.822, 34.395]], "species": ["Nb", "Nb", "Nb", "H", "H", "H", "H", "H", "H", "Nb", "Nb", "Nb", "N", "N", "N", "Ga", "Ga", "Ga", "N", "N", "N", "Al", "Al", "Al", "N", "N", "N", "Ga", "Ga", "Ga", "N", "N", "N", "Al", "Al", "Al", "N", "N", "N", "Ga", "Ga", "Ga", "N", "N", "N", "Al", "Al", "Al", "N", "N", "N", "Ga", "Ga", "Ga", "N", "N", "N", "Al", "Al", "Al", "N", "N", "N", "H", "H", "H", "Nb", "Nb", "Nb", "H", "H", "H", "H", "H", "H", "Nb", "Nb", "Nb", "H", "H", "H", "H", "H", "H", "Nb", "Nb", "Nb", "H", "H", "H", "H", "H", "H"], "cartesian_positions_angstrom": [[-4.694, 2.729, -13.73], [-1.548, 2.729, -13.73], [1.597, 2.729, -13.73], [-1.552, 4.541, -12.964], [0.021, 1.817, -12.964], [-3.124, 1.817, -12.964], [0.011, 0.001, -11.726], [-1.561, 2.725, -11.726], [1.584, 2.725, -11.726], [3.156, 1.818, -10.978], [0.01, 1.818, -10.978], [1.583, 4.542, -10.978], [3.156, 3.631, -9.864], [-3.135, 3.631, -9.864], [0.01, 3.631, -9.864], [-1.569, 0.908, -7.929], [0.004, 3.632, -7.929], [1.577, 0.908, -7.929], [1.577, 2.724, -7.274], [-1.569, 2.724, -7.274], [0.004, 0.0, -7.274], [-1.57, 2.724, -5.38], [0.002, 0.0, -5.38], [1.575, 2.724, -5.38], [-3.143, 3.632, -4.806], [-1.571, 0.908, -4.806], [0.002, 3.632, -4.806], [-3.145, 3.632, -2.846], [-1.573, 0.908, -2.846], [0.0, 3.632, -2.846], [-1.573, 2.724, -2.178], [0.0, 0.0, -2.178], [1.573, 2.724, -2.178], [-1.573, 2.724, -0.286], [0.0, 0.0, -0.286], [1.573, 2.724, -0.286], [-3.145, 3.632, 0.286], [-1.573, 0.908, 0.286], [0.0, 3.632, 0.286], [-3.145, 3.632, 2.252], [-1.573, 0.908, 2.252], [0.0, 3.632, 2.252], [-1.573, 2.724, 2.919], [0.0, 0.0, 2.919], [1.573, 2.724, 2.919], [-1.574, 2.725, 4.815], [-0.002, 0.001, 4.815], [1.571, 2.725, 4.815], [-3.147, 3.633, 5.384], [-1.575, 0.909, 5.384], [-0.002, 3.633, 5.384], [-0.003, 3.634, 7.35], [-3.149, 3.634, 7.35], [3.142, 3.634, 7.35], [-1.576, 2.726, 8.007], [1.57, 2.726, 8.007], [-4.722, 2.726, 8.007], [1.568, 2.727, 9.906], [-0.005, 0.003, 9.906], [-1.578, 2.727, 9.906], [-1.578, 0.911, 10.458], [-0.005, 3.635, 10.458], [-3.15, 3.635, 10.458], [3.139, 1.821, 12.095], [-0.006, 1.821, 12.095], [-3.152, 1.821, 12.095], [-0.006, 3.636, 12.606], [1.566, 0.912, 12.607], [-1.579, 0.912, 12.607], [-1.58, 2.728, 13.374], [-0.007, 0.004, 13.374], [1.566, 2.728, 13.374], [1.563, 0.914, 14.682], [-0.01, 3.638, 14.682], [-1.582, 0.914, 14.682], [1.563, 2.73, 15.362], [-1.583, 2.73, 15.362], [-0.01, 0.006, 15.362], [-3.155, 1.82, 16.029], [3.135, 1.82, 16.029], [-0.01, 1.82, 16.029], [1.563, 2.73, 17.31], [-1.583, 2.73, 17.31], [-0.01, 0.006, 17.31], [-3.156, 1.819, 17.968], [3.135, 1.819, 17.968], [-0.01, 1.819, 17.968], [1.562, 0.911, 18.698], [-1.583, 0.911, 18.698], [-0.01, 3.635, 18.698], [-3.152, 1.818, 19.952], [3.139, 1.818, 19.952], [-0.007, 1.818, 19.952]]}}, {"contact_face": "(111)", "contact_strains_percent": [-2.2, -2.2], "area_angstrom2": 25.7, "formula": "H27Al12Ga12N27Nb15", "electron_barrier_eV": 2.37, "hole_barrier_eV": 1.82, "interface_energy_J_per_m2": -0.29, "rough_electron_barrier_at_the_opposite_face_eV": 2.01, "k_mesh": [6, 6, 1], "largest_force_eV_per_angstrom": 0.091, "relaxation_settled": true, "thickest_mixed_layer_angstrom": 0.0, "contact_atoms": 42, "contact_atoms_over_3.6_angstrom_from_the_semiconductors": 24, "structure_from_the_learned_potential": {"lattice_angstrom": [[4.718, 2.724, 0.0], [-4.718, 2.724, 0.0], [-1.653, -0.95, 34.348]], "species": ["Nb", "Nb", "Nb", "H", "H", "H", "H", "H", "H", "Nb", "Nb", "Nb", "N", "N", "N", "Ga", "Ga", "Ga", "N", "N", "N", "Al", "Al", "Al", "N", "N", "N", "Ga", "Ga", "Ga", "N", "N", "N", "Al", "Al", "Al", "N", "N", "N", "Ga", "Ga", "Ga", "N", "N", "N", "Al", "Al", "Al", "N", "N", "N", "Ga", "Ga", "Ga", "N", "N", "N", "Al", "Al", "Al", "N", "N", "N", "H", "H", "H", "Nb", "Nb", "Nb", "H", "H", "H", "H", "H", "H", "Nb", "Nb", "Nb", "H", "H", "H", "H", "H", "H", "Nb", "Nb", "Nb", "H", "H", "H", "H", "H", "H"], "cartesian_positions_angstrom": [[-3.1, 1.863, -13.682], [0.046, 1.863, -13.681], [3.191, 1.863, -13.681], [1.615, 2.764, -12.924], [-1.53, 2.764, -12.924], [0.043, 0.04, -12.924], [1.577, 4.54, -11.772], [0.004, 1.816, -11.772], [-1.569, 4.54, -11.772], [1.574, 2.718, -10.941], [0.0, 5.444, -10.941], [-1.57, 2.72, -10.94], [0.003, 3.629, -9.882], [-3.143, 3.629, -9.882], [3.148, 3.629, -9.882], [0.002, 3.631, -7.917], [1.574, 0.907, -7.917], [-1.571, 0.907, -7.917], [1.574, 2.723, -7.282], [-1.572, 2.723, -7.282], [0.001, -0.001, -7.282], [-1.571, 2.724, -5.375], [0.001, -0.0, -5.375], [1.574, 2.723, -5.375], [-3.145, 3.63, -4.819], [-1.573, 0.907, -4.819], [0.001, 3.631, -4.819], [-3.145, 3.632, -2.846], [-1.573, 0.908, -2.846], [0.0, 3.632, -2.846], [-1.573, 2.724, -2.178], [0.0, 0.0, -2.178], [1.573, 2.724, -2.178], [-1.573, 2.724, -0.286], [0.0, 0.0, -0.286], [1.573, 2.724, -0.286], [-3.145, 3.632, 0.286], [-1.573, 0.908, 0.286], [0.0, 3.632, 0.286], [-3.145, 3.632, 2.252], [-1.573, 0.908, 2.252], [0.0, 3.632, 2.252], [-1.573, 2.724, 2.919], [0.0, 0.0, 2.919], [1.573, 2.724, 2.919], [-1.572, 2.724, 4.81], [0.002, 0.0, 4.81], [1.574, 2.725, 4.81], [-3.145, 3.632, 5.389], [-1.572, 0.908, 5.389], [0.0, 3.631, 5.389], [-3.145, 3.633, 7.348], [0.001, 3.633, 7.348], [-1.572, 0.909, 7.348], [1.573, 2.725, 8.014], [-1.573, 2.725, 8.014], [0.0, 0.001, 8.014], [1.575, 2.724, 9.903], [0.003, 0.001, 9.903], [-1.57, 2.724, 9.903], [-1.571, 0.908, 10.474], [0.002, 3.632, 10.474], [-3.143, 3.632, 10.474], [0.003, 0.002, 12.105], [-1.57, 2.726, 12.105], [1.576, 2.726, 12.105], [1.576, 0.911, 12.64], [0.003, 3.635, 12.64], [-1.57, 0.911, 12.64], [-3.142, 1.817, 13.368], [0.003, 1.817, 13.368], [3.148, 1.817, 13.368], [-0.009, 3.64, 14.684], [1.563, 0.916, 14.684], [-1.582, 0.916, 14.684], [3.134, 1.825, 15.315], [-3.157, 1.825, 15.314], [-0.012, 1.825, 15.315], [1.563, 2.731, 16.025], [-0.01, 0.007, 16.025], [-1.583, 2.731, 16.025], [3.129, 1.826, 17.296], [-3.162, 1.826, 17.296], [-0.017, 1.826, 17.296], [1.555, 2.736, 18.001], [-0.018, 0.012, 18.001], [-1.59, 2.736, 18.001], [-0.017, 3.642, 18.686], [-1.59, 0.918, 18.687], [1.556, 0.918, 18.687], [1.54, 2.728, 19.971], [-0.033, 0.005, 19.971], [-1.606, 2.728, 19.971]]}, "structure_relaxed_in_r2scan": {"lattice_angstrom": [[4.718, 2.724, 0.0], [-4.718, 2.724, 0.0], [-1.598, -0.905, 34.412]], "species": ["Nb", "Nb", "Nb", "H", "H", "H", "H", "H", "H", "Nb", "Nb", "Nb", "N", "N", "N", "Ga", "Ga", "Ga", "N", "N", "N", "Al", "Al", "Al", "N", "N", "N", "Ga", "Ga", "Ga", "N", "N", "N", "Al", "Al", "Al", "N", "N", "N", "Ga", "Ga", "Ga", "N", "N", "N", "Al", "Al", "Al", "N", "N", "N", "Ga", "Ga", "Ga", "N", "N", "N", "Al", "Al", "Al", "N", "N", "N", "H", "H", "H", "Nb", "Nb", "Nb", "H", "H", "H", "H", "H", "H", "Nb", "Nb", "Nb", "H", "H", "H", "H", "H", "H", "Nb", "Nb", "Nb", "H", "H", "H", "H", "H", "H"], "cartesian_positions_angstrom": [[-3.129, 1.828, -13.741], [0.017, 1.828, -13.741], [3.162, 1.828, -13.741], [1.587, 2.738, -12.97], [-1.558, 2.738, -12.97], [0.014, 0.014, -12.97], [1.581, 4.548, -11.735], [0.008, 1.824, -11.735], [-1.565, 4.548, -11.735], [1.58, 2.73, -10.989], [0.007, 5.454, -10.989], [-1.565, 2.73, -10.989], [0.008, 3.641, -9.873], [-3.138, 3.641, -9.873], [3.153, 3.641, -9.873], [0.003, 3.634, -7.935], [1.576, 0.91, -7.935], [-1.57, 0.91, -7.935], [1.576, 2.726, -7.274], [-1.57, 2.726, -7.274], [0.003, 0.002, -7.274], [-1.571, 2.725, -5.381], [0.001, 0.001, -5.381], [1.574, 2.725, -5.381], [-3.144, 3.632, -4.806], [-1.572, 0.909, -4.806], [0.002, 3.633, -4.806], [-3.145, 3.632, -2.846], [-1.573, 0.908, -2.846], [0.0, 3.632, -2.846], [-1.573, 2.724, -2.178], [0.0, 0.0, -2.178], [1.573, 2.724, -2.178], [-1.573, 2.724, -0.286], [0.0, 0.0, -0.286], [1.573, 2.724, -0.286], [-3.145, 3.632, 0.286], [-1.573, 0.908, 0.286], [0.0, 3.632, 0.286], [-3.145, 3.632, 2.252], [-1.573, 0.908, 2.252], [0.0, 3.632, 2.252], [-1.573, 2.724, 2.919], [0.0, 0.0, 2.919], [1.573, 2.724, 2.919], [-1.574, 2.725, 4.815], [-0.002, 0.001, 4.815], [1.57, 2.725, 4.815], [-3.147, 3.633, 5.384], [-1.575, 0.909, 5.384], [-0.002, 3.634, 5.384], [-3.15, 3.634, 7.35], [-0.004, 3.634, 7.35], [-1.577, 0.91, 7.35], [1.568, 2.726, 8.008], [-1.578, 2.726, 8.008], [-0.005, 0.002, 8.008], [1.566, 2.727, 9.907], [-0.006, 0.003, 9.907], [-1.579, 2.727, 9.907], [-1.579, 0.911, 10.466], [-0.007, 3.635, 10.466], [-3.152, 3.635, 10.466], [-0.008, 0.002, 12.114], [-1.581, 2.726, 12.114], [1.565, 2.726, 12.114], [1.564, 0.911, 12.622], [-0.008, 3.635, 12.622], [-1.581, 0.911, 12.622], [-3.154, 1.82, 13.363], [-0.009, 1.82, 13.363], [3.137, 1.82, 13.363], [-0.012, 3.632, 14.688], [1.561, 0.908, 14.688], [-1.584, 0.908, 14.688], [3.133, 1.817, 15.368], [-3.157, 1.817, 15.368], [-0.012, 1.817, 15.368], [1.561, 2.727, 16.034], [-0.012, 0.003, 16.034], [-1.585, 2.727, 16.034], [3.133, 1.823, 17.315], [-3.158, 1.823, 17.315], [-0.013, 1.823, 17.315], [1.56, 2.733, 17.976], [-0.013, 0.009, 17.976], [-1.586, 2.733, 17.976], [-0.013, 3.642, 18.705], [-1.586, 0.918, 18.705], [1.56, 0.918, 18.705], [1.563, 2.736, 19.958], [-0.01, 0.012, 19.958], [-1.582, 2.736, 19.958]]}}], "notes_on_the_results": {"notes": ["in cells 1 and 2 the two interfaces together hold much more N than the semiconductor's formula gives, as the search could add and remove atoms; a real contact with less N to draw on could have another barrier", "a negative interface energy may mean that the two crystals gain by reacting, or may come from where a free chemical potential was put in its range. The barrier is that of the arrangements found, and another search could give a different one", "the search could add or remove atoms at the chemical potentials given, as if from a reservoir, and the interface energy includes what that gained; had the two crystals been their only source, with pure elements left over or the alloy's proportions shifted, the same cells would give 0.47 J/m², or less if those elements reacted in turn"]}, "run_times": ["structure search with the learned potential PET-MAD, 3 runs (93 to 224 atoms): 485 to 1,166 s each on 16 vCPUs (AMD EPYC).", "r²SCAN relaxation in our DFT code, 2 runs (93 atoms): 128 to 176 s each on 16 vCPUs (Intel Xeon).", "r²SCAN single point in our DFT code (93 atoms): 242 s on 16 vCPUs (Intel Xeon).", "r²SCAN single point in our DFT code (93 atoms): 84 s on 16 vCPUs (Intel Xeon)."]}